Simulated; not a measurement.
{"formula": "Sr5LaMg6", "space_group": "Immm", "property": "orbital make-up of the electronic states", "method": {"name": "r²SCAN, with Löwdin's projections of the states", "program": "our DFT code", "known_error": "In our tests on 61 crystals, our DFT code and VASP agreed within 0.05 eV on a centre and 1 point on a share nine times in ten, but another choice of orbitals often changes a share by 10 to 60% of itself, and typically moves a centre by 0.1 eV, or by 0.3 for an early metal's d and 0.7 for a metal's p."}, "notes": ["Our DFT code projects the states on free atoms' orbitals, made orthogonal by Löwdin's method, and our own script averages over energy, so counts and shares are approximate.", "A shell's centre is the mean energy of the middle 80% of its filled states, over all its element's atoms, and its marks are the means around their 10% and 90% points. Its count includes its share of the bonds, so a formally empty shell has one too.", "Energies are from the Fermi level, and states are counted down to −12 eV, or −17 for La 5d. A shell may have gaps between its marks, so its centre is a mean and needn't be a level. Weight in a distant band can pull a mark far out, and the centre too.", "Densities of states are of both spins, and are converged to about 5%, except beside narrow peaks and in dips. Those at the Fermi level are averaged over about 0.1 eV, so beside a steep edge they take in its tail.", "The rest of the states lies in shells that aren't named, such as most elements' outer s, or in no orbital, as between the atoms. Most metals' empty p shells aren't projected on, so their neighbours' counts and shares take in part of that weight.", "The empty d shell of Sr is projected on for the shares, and not for the counts.", "The d shells of Sr and La are wide enough to take in part of the neighbours' states, so their weight in the filled states and at the Fermi level can be too high.", "The f shell of La is empty in the free atom, so its count is mixed in from other states, and its weight in the filled states and at the Fermi level depends much on the projection."], "values": {"filled_shells": {"La 5d": {"electrons_per_atom": 3.2, "centre_eV": -0.99, "lower_mark_eV": -2.5, "upper_mark_eV": -0.2}, "La 4f": {"electrons_per_atom": 0.1, "centre_eV": -0.45, "lower_mark_eV": -1.4, "upper_mark_eV": -0.1}}, "states_at_the_fermi_level_per_eV_per_atom": 0.9, "mean_states_per_eV_per_atom_in_ranges_from_the_fermi_level": {"−1.5 to 0 eV": 0.67, "−0.3 to 0 eV": 0.84, "0 to 0.3 eV": 0.85, "0 to 1.5 eV": 0.76}, "shares_at_the_fermi_level_percent": {"Sr 4d": 44, "La 5d": 18, "La 4f": 1, "the rest": 37}, "states_at_the_fermi_level_per_eV_per_atom_of_its_element": {"Sr 4d": 0.94, "La 5d": 1.9, "La 4f": 0.15}}, "structure": {"cell": {"a": 5.901, "b": 8.275, "c": 17.678}, "sites": [["Sr", "2a", 0, 0, 0], ["Sr", "4i", 0, 0, 0.3296], ["Sr", "4j", 0.5, 0, 0.1637], ["La", "2d", 0.5, 0, 0.5], ["Mg", "4h", 0, 0.2297, 0.5], ["Mg", "8l", 0, 0.2626, 0.1625]], "relaxed_in": "r²SCAN", "starting_structure": "a calculated one from the Alexandria database"}, "ground_state": {"method": "r²SCAN", "program": "our DFT code", "energy_above_hull_meV_per_atom": 41, "magnetic_order": "none"}, "notes_on_the_results": {"notes": ["Within 1.5 eV of the Fermi level the density of states, per eV and atom and averaged over about 0.1 eV, is highest (1.58) at the upper end of that range. Within 1.5 eV of the Fermi level it is lowest (0.31) at the lower end of that range."]}, "run_times": {"this_property": ["Our DFT code, r²SCAN single point with density of states, 2 runs (12 atoms, 7×7×7 k-mesh, 12×12×12 k-mesh for the density of states): 61 to 97 s each on 16 vCPUs (AMD EPYC).", "Of these, the runs added for the analysis of the shells (methods run: r²SCAN) used 26 vCPU-minutes.", "Of these, the runs added for the analysis of the Fermi level (methods run: r²SCAN) used 16 vCPU-minutes.", "A calculation may also rest on runs that weren't added for it."]}}